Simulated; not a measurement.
{"title": "Si in place of Ga, by its depth in GaN(0001)-2×2 with Ga adatoms", "sort": "surface segregation", "process": "epitaxy on GaN from the vapour, or its doping, pretreatment or contamination", "equation": "Si (deep) + Ga (shallow) → Si (shallow) + Ga (deep)", "surface": "GaN(0001)-2×2 with Ga adatoms: the face that ends in Ga, with one adatom over a second-layer atom (the T4 site) and one rest atom in each 2×2 unit. It is clean.", "series": [{"series": "surface segregation, as the dopant changes (its sublattice: cation sites; crystal: GaN; face: (0001)-2×2 with metal adatoms; cover: none)", "what_changes": "the dopant", "here": "Si"}, {"series": "surface segregation, as the crystal changes (dopant: Si; its sublattice: cation sites; face: (0001)-2×2 with metal adatoms; cover: none)", "what_changes": "the crystal", "here": "GaN"}, {"series": "surface segregation, as the face changes (dopant: Si; its sublattice: cation sites; crystal: GaN; cover: none)", "what_changes": "the face", "here": "(0001)-2×2 with metal adatoms"}], "method": {"slab": "The slab has 10 atomic layers, and was built at the bulk's r²SCAN+rVV10 lattice constants. Its lowest two layers are held, as is the underside's ending of H on three dangling bonds in four and BF₃ on the fourth. The top's reconstruction and cover were chosen, and weren't tested against others. The dopant was relaxed from the lattice's sites, and from those with four neighbours in the lattice also with one bond stretched. No other form, such as an interstitial, was searched for. For this record DFT relaxed all but the 45 held atoms of the slab's 144 (Ga₆₂B₃SiN₆₀H₉F₉), in a periodic cell of 11.01 by 11.01 Å at 120° (1.05 nm²) that is 27.5 Å high.", "dft": "Plane-wave PAW DFT in our DFT code, with a cutoff of 570 eV (around which the plane waves fade out), a 2×2 mesh of k-points shifted from Γ by 0.5 and 0.5 of a step, Gaussian smearing of 0.02 eV and a dipole correction. Structures were converged on r²SCAN+rVV10's own forces, to 0.03 eV/Å unless a doubt says otherwise, by our optimiser, in which a learned potential only chooses the next point. Each energy is then a single point with a search for lower electronic states, magnetic ones included. The values in HSE06-D3(BJ), rev-vdW-DF2 and RPBE are such single points on r²SCAN+rVV10's structures, and not those methods' own minima or saddles. RPBE has no dispersion term, so can put a state that dispersion binds, as it does a large adsorbed molecule, far too high. The values on a finer k-mesh are single points on the same structures.", "search": "Each slab was relaxed by DFT from the built lattice, with no search for rebuilt forms, so a lower form may exist.", "warnings": "The optimiser's points go through the program's interface for dynamics, which can warn of a trajectory's energy whenever the search jumps to an unrelated structure. A real change of electronic state at a given structure shows against its single point, and is then listed as a doubt."}, "known_errors": ["This sort of step missed our check against measurements. Against 6 measured segregation enthalpies on Si(001) and Ge(001), r²SCAN+rVV10 was off by 0.29 eV on average (53% of their mean size), and too low in 4. On the same structures the error was 0.30 eV (53%) in HSE06-D3(BJ), 0.26 eV (47%) in rev-vdW-DF2, 0.28 eV (51%) in RPBE. Of 9 differences over 0.3 eV between those cases, r²SCAN+rVV10 had the right sign in 8, and was off by 0.39 eV (72%) on average. The references are all one laboratory's, from growth that may not have reached equilibrium, and no compound was checked.", "On our structures, mostly of non-metals, VASP's single points repeated 133 of r²SCAN+rVV10's barriers to 0.008 eV on average (1% of their mean size), and 159 reaction energies to 0.012 eV (1%). A finer k-mesh moved such values by under 0.01 eV on average (under 1%), and by 0.17 eV at most.", "Segregation energies can depend more on the k-mesh than that average, where the dopant gives a carrier. A dopant can also give its carrier to the surface's own states, and its energy then needn't have levelled off by the deep reference's layer.", "Energies are electronic ones, extrapolated to no smearing, with no zero-point, thermal or entropy terms and no spin–orbit coupling. They hold for this slab and coverage, and the slab's size wasn't varied for this case."], "doubts": ["This thin slab has an unscreened field from the crystal's polarisation, which a thick film lacks. It shifts a charged dopant's energy with depth, so these values aren't a thick film's."], "values": [{"quantity": "segregation energy to an adatom's place", "definition": "The neutral slab's energy with the Si atom there, less that with it in the fifth atomic layer, so it's negative where the shallower site is favoured. There is one Si atom to 105 Å² of the face, so neither state is the dilute bulk's. Where a layer has several such sites, the lowest counts.", "eV": {"r²SCAN+rVV10": 0.64, "HSE06-D3(BJ)": 0.41, "rev-vdW-DF2": 1.18, "RPBE": 1.08, "r²SCAN+rVV10 on a finer k-mesh": 0.63}, "agreement": "The slab's 3 methods with dispersion agree on the sign, and span 0.77 eV, or 120% of r²SCAN+rVV10's value. RPBE, without dispersion, has the same sign as r²SCAN+rVV10."}, {"quantity": "segregation energy to the top atomic layer (a site that bears an adatom)", "definition": "As for the value before, at this site.", "eV": {"r²SCAN+rVV10": -0.03, "HSE06-D3(BJ)": -0.09, "rev-vdW-DF2": 0.04, "RPBE": 0.0, "r²SCAN+rVV10 on a finer k-mesh": -0.03}, "agreement": "The slab's 3 methods with dispersion disagree on the sign, and span 0.13 eV."}, {"quantity": "segregation energy to the top atomic layer (a threefold site)", "definition": "As for the value before, at this site.", "eV": {"r²SCAN+rVV10": 0.14, "HSE06-D3(BJ)": 0.06, "rev-vdW-DF2": 0.47, "RPBE": 0.48, "r²SCAN+rVV10 on a finer k-mesh": 0.13}, "agreement": "The slab's 3 methods with dispersion agree on the sign, and span 0.41 eV, or 293% of r²SCAN+rVV10's value. RPBE, without dispersion, has the same sign as r²SCAN+rVV10."}, {"quantity": "segregation energy to the third atomic layer", "definition": "As for the value before, at this site.", "eV": {"r²SCAN+rVV10": -0.57, "HSE06-D3(BJ)": -0.62, "rev-vdW-DF2": -0.51, "RPBE": -0.49, "r²SCAN+rVV10 on a finer k-mesh": -0.57}, "agreement": "The slab's 3 methods with dispersion agree on the sign, and span 0.11 eV, or 19% of r²SCAN+rVV10's value. RPBE, without dispersion, has the same sign as r²SCAN+rVV10."}], "notes": ["In HSE06-D3(BJ) the total moment of 3 of the states doesn't fit the number of electrons, since levels are partly filled over the k-points. A state with a gap may lie lower in that method."], "states": {"about": "All of these are r²SCAN+rVV10's, unless a key names another method. An atom's number is its place in the cell, and a bonded neighbour is any atom within about 1.3 times the sum of the covalent radii, which at a saddle can be a mere contact. Atoms' moments are Hirshfeld's. A slab's gap and edges are those of the whole thin slab at its k-points, surface states and underside included, so they aren't the material's own. Those points omit Γ, so they can overstate even the slab's gap, and serve only to compare states. The dipole is the whole cell's, and is positive where its positive end is on top.", "each": [{"state": "Si in an adatom's place", "formula": "Ga₆₂B₃SiN₆₀H₉F₉", "forms_relaxed_by_dft": 1, "bonded_neighbours_Å": {"Si143": "Ga1 2.46, Ga4 2.46, Ga6 2.46"}, "bader_charges_e": {"Si143": -0.2}, "moments_muB": {"cell": 1.0, "Si143": 0.59, "N16": 0.13}, "gap_eV": {"r²SCAN+rVV10": 1.01, "HSE06-D3(BJ)": 1.52}, "band_edges_from_the_vacuum_eV": {"r²SCAN+rVV10": {"highest_filled": -4.96, "lowest_empty": -3.95}, "HSE06-D3(BJ)": {"highest_filled": -5.13, "lowest_empty": -3.61}}, "dipole_e_Å": 0.95, "positions_Å": "Ga1 3.73 0.10 19.12; Ga4 6.31 1.59 19.12; Ga6 3.73 3.08 19.11; Si143 4.58 1.59 20.88"}, {"state": "Si in the top atomic layer (a site that bears an adatom)", "formula": "Ga₆₂B₃SiN₆₀H₉F₉", "forms_relaxed_by_dft": 2, "bonded_neighbours_Å": {"Si6": "N16 1.77, N17 1.81, N20 1.81, Ga143 2.46"}, "bader_charges_e": {"Si6": 2.17}, "gap_eV": {"r²SCAN+rVV10": 0.0, "HSE06-D3(BJ)": 0.0}, "dipole_e_Å": 1.07, "positions_Å": "Si6 3.69 3.13 18.96; N16 4.50 1.74 18.24; N17 1.98 3.20 18.40; N20 4.49 4.65 18.40; Ga143 4.52 1.71 20.79"}, {"state": "Si in the top atomic layer (a threefold site)", "formula": "Ga₆₂B₃SiN₆₀H₉F₉", "forms_relaxed_by_dft": 1, "bonded_neighbours_Å": {"Si3": "N17 1.79, N15 1.79, N13 1.79"}, "bader_charges_e": {"Si3": 2.34}, "moments_muB": {"cell": 1.0, "Si3": 0.59}, "gap_eV": {"r²SCAN+rVV10": 1.01, "HSE06-D3(BJ)": 1.48}, "band_edges_from_the_vacuum_eV": {"r²SCAN+rVV10": {"highest_filled": -4.82, "lowest_empty": -3.81}, "HSE06-D3(BJ)": {"highest_filled": -4.92, "lowest_empty": -3.44}}, "dipole_e_Å": 1.04, "positions_Å": "Si3 0.92 1.59 18.94; N13 1.77 0.11 18.38; N15 -0.79 1.59 18.38; N17 1.77 3.06 18.38"}, {"state": "Si in the third atomic layer", "formula": "Ga₆₂B₃SiN₆₀H₉F₉", "forms_relaxed_by_dft": 4, "bonded_neighbours_Å": {"Si28": "N16 1.70, N42 1.80, N40 1.80, N37 1.80"}, "bader_charges_e": {"Si28": 3.14}, "gap_eV": {"r²SCAN+rVV10": 0.0, "HSE06-D3(BJ)": 0.0}, "dipole_e_Å": 0.99, "positions_Å": "N16 4.59 1.59 18.10; Si28 4.59 1.59 16.40; N37 3.74 0.13 15.78; N40 6.27 1.59 15.78; N42 3.74 3.05 15.78"}, {"state": "Si in the fifth atomic layer", "formula": "Ga₆₂B₃SiN₆₀H₉F₉", "forms_relaxed_by_dft": 4, "bonded_neighbours_Å": {"Si54": "N42 1.76, N65 1.78, N68 1.78, N64 1.78"}, "bader_charges_e": {"Si54": 3.14}, "gap_eV": {"r²SCAN+rVV10": 0.0, "HSE06-D3(BJ)": 0.0}, "dipole_e_Å": 0.76, "positions_Å": "N42 3.67 3.18 15.57; Si54 3.67 3.18 13.81; N64 4.51 1.72 13.21; N65 1.99 3.17 13.21; N68 4.51 4.63 13.21"}]}, "run_times": ["r²SCAN+rVV10 relaxation in our DFT code, with the learned potential PET-MAD choosing the steps, 12 runs (144 atoms): 491 to 1,628 s each on 16 vCPUs (AMD EPYC, Intel Xeon).", "r²SCAN+rVV10 single point in our DFT code, with a search for lower electronic states, 12 runs (144 atoms): 284 to 438 s each on 16 vCPUs (AMD EPYC).", "rev-vdW-DF2 single point in our DFT code, with a search for lower electronic states, 5 runs (144 atoms): 223 to 294 s each on 16 vCPUs (AMD EPYC, Intel Xeon).", "RPBE single point in our DFT code, with a search for lower electronic states, 5 runs (144 atoms): 213 to 258 s each on 16 vCPUs (AMD EPYC).", "HSE06-D3(BJ) single point in our DFT code, with a search for lower electronic states, 4 runs (144 atoms): 28 to 34 s each on one H200.", "r²SCAN+rVV10 single point in our DFT code, with a search for lower electronic states, 5 runs (144 atoms): 324 to 722 s each on 60 vCPUs (AMD EPYC).", "HSE06-D3(BJ) single point in our DFT code, with a search for lower electronic states (144 atoms): 30 s on one H100."]}